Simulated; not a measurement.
{"material": "ScCu on GaN(0001)", "family": "contacts to nitride semiconductors", "design": {"semiconductor": "GaN", "face": "(0001)", "contact": "ScCu"}, "name": "ScCu on GaN(0001)", "semiconductor": "GaN", "semiconductor_face": "(0001)", "contact": "ScCu", "contact_structure": "relaxed from COD 1523972", "contact_space_group": "Pm-3m", "spin": "none, so any magnetic order is left out", "terminating_element": null, "segregated_element": null, "method": "Periodic cells of alternating semiconductor and contact, each with two interfaces and its own orientation of the contact, which takes the strain. The learned potential PET-MAD chose each cell's endings and arrangement. Our DFT code then relaxed all but the semiconductor's middle in r²SCAN (with that build's own PAW datasets, at 510 eV). That build's own runs of the bulk crystals set its energies and levels against tables of the crystals' lattices, energies of formation and HSE06 band edges. Those tables and the comparison with measurements were made beforehand, with older builds of our DFT code. The potential searched the cell twice, on slabs with 6 and with 12 Å of the contact, and the first structure was kept unless the second was over 0.02 J/m² lower by that potential. A barrier joins r²SCAN's Fermi level to the bulk's HSE06 band edges through the electrostatic potential in that middle, with spin–orbit coupling in the valence edge. It is the named face's, and the interface energy is the mean of that face's and the opposite one's. The interface energy is against the bulk semiconductor and the strained contact, whose strain energy is the learned potential's, at the chemical potentials given, which are in the middle of any range that is left free, and against the pure element for any added atoms. That with no reservoir has each cell at the potentials that favour it least, of those that the two crystals allow. A relaxation has settled once its forces are under 0.12 eV/Å and the next step promises under 0.03 eV, or once they are under 0.35 eV/Å and two steps have gained under 0.03 eV.", "check_against_measurements": {"summary": "This method failed its comparison with measurements on such contacts. Against published electron barriers of 13 contacts on GaN and AlN, it was 1.16 eV off (root mean square), though studies of n-type and p-type layers differ by more than that among themselves. Within one study, the difference between two contacts was 1.00 eV off, which is worse than the 0.42 eV of predicting none. AlGaN₂, BN, most compounds and interface energies are unchecked. That comparison came before the search was made to favour stoichiometric faces, and a rerun of most of its cases was still worse than predicting none. The calculated gaps of GaN and AlN are 3.15 and 5.61 eV, against a measured 3.43 (Liu et al., MRS Proceedings) and 6.02 (Physical Review B 82, 075208, 2010). So these values are this method's, and aren't known to be a real contact's.", "properties": {}}, "notes": ["on this polar face the barrier is rough, as the potential's slope in the semiconductor's middle is followed in a straight line to the face", "every interface is clean and at 0 K; the search lets the outer 3 to 4 Å of each crystal mix, which for a reactive metal can take up most or all of the contact, as that may be only 11 Å thick", "the search is short and can miss the lowest arrangement, and the barriers have no image lowering or band bending", "the k-mesh is shifted to leave out the zone's centre, so states at a band's very edge aren't sampled; a negative barrier means that the Fermi level lies in the band, and its size is rough", "VASP supplied the band edges' small steps from the k-mesh to the true extrema, and the spin–orbit shift", "in choosing the cells, any more or less N than a stoichiometric face has was priced at whichever end of the semiconductor's range of chemical potentials favours it least", "the search could add or remove outer atoms, so the element that meets the contact needn't be the one that usually ends this face"], "caution": "Some of these results are doubtful; see the notes after them.", "electron_barrier_eV": 0.63, "hole_barrier_eV": 2.53, "hse06_band_gap_eV": 3.15, "interface_energy_J_per_m2": -1.14, "interface_energy_with_no_reservoir_J_per_m2": -0.27, "values_are": "means over the cells", "cells_without_a_result": 0, "barrier_standard_error_eV": 0.27, "barrier_standard_error_is": "from the 0.27 eV by which such a contact's cells usually scatter", "chemical_potentials_against_the_elements_eV": {"Ga": -0.65, "N": -0.65, "Sc": -0.29, "Cu": -0.29}, "cells": [{"contact_face": "(111)", "contact_strains_percent": [6.4, 6.4], "area_angstrom2": 61.6, "formula": "Cu20Ga54N62Sc25", "electron_barrier_eV": 0.63, "hole_barrier_eV": 2.53, "interface_energy_J_per_m2": -1.14, "rough_electron_barrier_at_the_opposite_face_eV": 0.9, "depth_of_the_deepest_atom_whose_bonding_differs_from_the_bulks_angstrom": 5.1, "k_mesh": [4, 4, 1], "largest_force_eV_per_angstrom": 0.073, "relaxation_settled": true, "thickest_mixed_layer_angstrom": 1.9, "contact_atoms": 45, "contact_atoms_over_3.6_angstrom_from_the_semiconductors": 20, "structure_from_the_learned_potential": {"lattice_angstrom": [[-1.594, 8.284, 0.0], [-6.377, -5.523, 0.0], [-0.892, -1.231, 34.444]], "species": ["Cu", "Cu", "Cu", "Sc", "Sc", "Cu", "Cu", "Cu", "Sc", "Sc", "Sc", "N", "N", "N", "N", "N", "N", "N", "Ga", "Sc", "Ga", "Ga", "Ga", "Ga", "N", "N", "N", "N", "N", "N", "N", "Ga", "Ga", "Ga", "Ga", "Ga", "Ga", "Ga", "N", "N", "N", "N", "N", "N", "N", "Ga", "Ga", "Ga", "Ga", "Ga", "Ga", "Ga", "N", "N", "N", "N", "N", "N", "N", "Ga", "Ga", "Ga", "Ga", "Ga", "Ga", "Ga", "N", "N", "N", "N", "N", "N", "N", "Ga", "Ga", "Ga", "Ga", "Ga", "Ga", "Ga", "N", "N", "N", "N", "N", "N", "N", "Ga", "Ga", "Ga", "Ga", "Ga", "Ga", "Ga", "N", "N", "N", "N", "N", "N", "N", "Ga", "Ga", "Ga", "Ga", "Ga", "Ga", "Ga", "Ga", "Ga", "N", "N", "Ga", "N", "N", "N", "N", "N", "Ga", "Ga", "Ga", "Ga", "Sc", "N", "N", "Sc", "N", "N", "Sc", "Sc", "N", "Cu", "Sc", "Sc", "N", "Sc", "Cu", "Cu", "Cu", "Cu", "Sc", "Sc", "Sc", "Cu", "Cu", "Cu", "Sc", "Sc", "Sc", "Cu", "Cu", "Cu", "Sc", "Sc", "Sc", "Cu", "Cu", "Cu", "Sc", "Sc", "Sc"], "cartesian_positions_angstrom": [[-3.0, 6.881, -14.37], [-3.791, 2.31, -14.34], [-5.71, -3.185, -14.364], [-4.707, 4.766, -13.227], [-1.546, 1.09, -12.932], [-6.931, 3.318, -12.459], [-3.022, -1.082, -12.453], [-2.64, 3.523, -12.338], [-1.705, 6.181, -12.17], [-4.728, 1.15, -12.177], [-6.231, -1.948, -12.039], [-3.533, 5.518, -11.331], [-1.453, 2.42, -11.112], [-6.238, 0.039, -11.125], [-7.954, 2.56, -10.848], [-3.312, 0.115, -10.82], [-4.77, 2.727, -10.76], [-4.875, -2.762, -10.693], [-4.818, 4.578, -10.142], [-1.726, -1.029, -10.025], [-3.043, 1.947, -10.047], [-6.392, -3.833, -10.017], [-6.374, 1.772, -10.002], [-4.813, -0.89, -9.987], [-4.77, 4.62, -8.193], [-3.152, 1.857, -8.142], [-6.383, -3.721, -8.115], [-6.37, 1.825, -8.11], [-4.79, -0.895, -8.099], [-1.601, 4.611, -8.071], [-1.611, -0.927, -7.999], [-4.764, 2.775, -7.492], [-4.772, -2.769, -7.486], [-1.575, 2.831, -7.466], [-3.145, 5.477, -7.439], [-6.444, -0.032, -7.444], [-1.6, 8.264, -7.413], [-3.19, 0.027, -7.418], [-4.782, -2.762, -5.543], [-6.37, 0.005, -5.498], [-3.198, 0.013, -5.498], [-4.777, 2.768, -5.548], [0.014, -0.003, -5.493], [-1.587, 2.75, -5.512], [-3.203, 5.517, -5.491], [-6.374, -3.68, -4.864], [-1.595, 4.6, -4.87], [-4.788, -0.921, -4.864], [-6.361, 1.838, -4.862], [-1.597, -0.925, -4.867], [-3.183, 1.854, -4.863], [-4.787, 4.603, -4.864], [-6.377, -3.682, -2.917], [-1.594, 4.602, -2.917], [-4.783, -0.92, -2.917], [-6.377, 1.841, -2.917], [-1.594, -0.92, -2.917], [-3.188, 1.841, -2.917], [-4.783, 4.602, -2.917], [-4.783, -2.761, -2.277], [-6.377, -0.0, -2.277], [-3.188, -0.0, -2.277], [-4.783, 2.761, -2.277], [0.0, 0.0, -2.277], [-1.594, 2.761, -2.277], [-3.188, 5.522, -2.277], [-4.783, -2.761, -0.32], [-6.377, -0.0, -0.32], [-3.188, -0.0, -0.32], [-4.783, 2.761, -0.32], [0.0, 0.0, -0.32], [-1.594, 2.761, -0.32], [-3.188, 5.522, -0.32], [-6.377, -3.682, 0.32], [-1.594, 4.602, 0.32], [-4.783, -0.92, 0.32], [-6.377, 1.841, 0.32], [-1.594, -0.92, 0.32], [-3.188, 1.841, 0.32], [-4.783, 4.602, 0.32], [-6.377, -3.682, 2.277], [-1.594, 4.602, 2.277], [-4.783, -0.92, 2.277], [-6.377, 1.841, 2.277], [-1.594, -0.92, 2.277], [-3.188, 1.841, 2.277], [-4.783, 4.602, 2.277], [-4.783, -2.761, 2.917], [-6.377, -0.0, 2.917], [-3.188, -0.0, 2.917], [-4.783, 2.761, 2.917], [0.0, 0.0, 2.917], [-1.594, 2.761, 2.917], [-3.188, 5.522, 2.917], [-4.767, -2.785, 4.916], [-6.381, -0.007, 4.926], [-3.27, 0.043, 4.807], [-4.788, 2.776, 4.893], [0.001, -0.028, 4.854], [-1.572, 2.766, 4.925], [-3.158, 5.517, 4.883], [-6.365, -3.743, 5.515], [-1.584, 4.61, 5.573], [-4.791, -0.943, 5.502], [-6.38, 1.853, 5.534], [-1.626, -0.905, 5.469], [-3.197, 1.87, 5.499], [-4.73, 4.603, 5.527], [-4.71, 2.706, 8.303], [-1.386, 8.266, 8.551], [-6.318, -3.843, 7.483], [-6.335, 1.841, 7.482], [-2.699, -0.189, 7.441], [-4.627, 4.565, 7.494], [-3.076, 1.749, 7.532], [-4.634, -1.004, 7.574], [-1.658, -0.936, 8.848], [-1.504, 4.601, 7.652], [-4.717, -2.988, 8.046], [-6.237, 0.059, 8.128], [-1.456, 2.67, 8.126], [-3.122, 5.418, 8.41], [-4.219, -1.045, 9.801], [-4.642, -2.97, 10.051], [-1.272, 2.45, 10.091], [-3.085, 1.679, 10.437], [-5.892, 0.163, 10.156], [-2.991, 5.164, 10.458], [-1.323, -1.092, 10.886], [-1.12, 4.438, 10.704], [-3.2, -0.227, 11.4], [-6.657, 2.014, 10.648], [-4.688, 4.166, 10.88], [-6.095, -3.758, 11.28], [-4.108, 2.458, 12.047], [-5.077, 0.527, 12.234], [-2.622, 5.221, 12.877], [-2.373, -0.177, 13.239], [-6.8, -1.556, 13.205], [-5.741, 3.114, 13.115], [-2.977, 2.559, 13.805], [-4.278, -2.221, 13.924], [-1.404, 7.237, 14.035], [-0.23, 1.676, 14.475], [-3.529, 5.278, 15.046], [-4.985, 0.621, 14.893], [-5.614, 3.393, 15.799], [-0.794, 4.366, 15.721], [-2.394, -0.209, 15.857], [-2.985, 2.58, 16.667], [-4.506, -2.053, 16.612], [-1.328, 6.995, 16.721], [-0.26, 1.555, 17.456], [-3.55, 5.275, 17.582], [-5.022, 0.708, 17.562], [-5.69, 3.374, 18.528], [-0.842, 4.395, 18.316], [-2.401, -0.199, 18.675], [-2.73, 2.658, 19.412], [-4.79, -2.014, 19.395], [-1.309, 6.906, 19.424]]}, "structure_relaxed_in_r2scan": {"lattice_angstrom": [[-1.594, 8.284, 0.0], [-6.377, -5.523, 0.0], [-1.078, -0.796, 34.359]], "species": ["Cu", "Cu", "Cu", "Sc", "Sc", "Cu", "Cu", "Cu", "Sc", "Sc", "Sc", "N", "N", "N", "N", "N", "N", "N", "Ga", "Sc", "Ga", "Ga", "Ga", "Ga", "N", "N", "N", "N", "N", "N", "N", "Ga", "Ga", "Ga", "Ga", "Ga", "Ga", "Ga", "N", "N", "N", "N", "N", "N", "N", "Ga", "Ga", "Ga", "Ga", "Ga", "Ga", "Ga", "N", "N", "N", "N", "N", "N", "N", "Ga", "Ga", "Ga", "Ga", "Ga", "Ga", "Ga", "N", "N", "N", "N", "N", "N", "N", "Ga", "Ga", "Ga", "Ga", "Ga", "Ga", "Ga", "N", "N", "N", "N", "N", "N", "N", "Ga", "Ga", "Ga", "Ga", "Ga", "Ga", "Ga", "N", "N", "N", "N", "N", "N", "N", "Ga", "Ga", "Ga", "Ga", "Ga", "Ga", "Ga", "Ga", "Ga", "N", "N", "Ga", "N", "N", "N", "N", "N", "Ga", "Ga", "Ga", "Ga", "Sc", "N", "N", "Sc", "N", "N", "Sc", "Sc", "N", "Cu", "Sc", "Sc", "N", "Sc", "Cu", "Cu", "Cu", "Cu", "Sc", "Sc", "Sc", "Cu", "Cu", "Cu", "Sc", "Sc", "Sc", "Cu", "Cu", "Cu", "Sc", "Sc", "Sc", "Cu", "Cu", "Cu", "Sc", "Sc", "Sc"], "cartesian_positions_angstrom": [[-2.969, 6.898, -14.369], [-3.779, 2.273, -14.348], [-5.7, -3.215, -14.341], [-4.676, 4.682, -13.153], [-1.527, 1.006, -12.868], [-6.934, 3.209, -12.539], [-3.096, -1.128, -12.449], [-2.486, 3.448, -12.48], [-1.728, 6.076, -12.173], [-4.752, 1.179, -12.228], [-6.21, -1.952, -12.037], [-3.579, 5.594, -11.303], [-1.453, 2.397, -11.112], [-6.235, 0.05, -11.104], [-7.967, 2.577, -10.839], [-3.318, 0.136, -10.836], [-4.782, 2.751, -10.745], [-4.875, -2.739, -10.649], [-4.818, 4.6, -10.136], [-1.742, -0.989, -10.04], [-3.067, 1.967, -10.076], [-6.383, -3.839, -10.03], [-6.381, 1.781, -10.026], [-4.823, -0.858, -9.994], [-4.772, 4.622, -8.174], [-3.158, 1.861, -8.143], [-6.386, -3.719, -8.111], [-6.375, 1.828, -8.112], [-4.789, -0.886, -8.092], [-1.6, 4.613, -8.065], [-1.614, -0.926, -7.996], [-4.768, 2.776, -7.504], [-4.779, -2.763, -7.498], [-1.58, 2.828, -7.479], [-3.148, 5.482, -7.446], [-6.441, -0.025, -7.452], [-1.602, 8.264, -7.422], [-3.19, 0.033, -7.424], [-4.784, -2.759, -5.54], [-6.37, 0.007, -5.492], [-3.197, 0.015, -5.492], [-4.779, 2.769, -5.544], [0.012, -0.003, -5.489], [-1.588, 2.751, -5.507], [-3.203, 5.519, -5.483], [-6.376, -3.679, -4.87], [-1.596, 4.6, -4.877], [-4.788, -0.919, -4.869], [-6.362, 1.84, -4.867], [-1.598, -0.924, -4.87], [-3.185, 1.855, -4.868], [-4.789, 4.605, -4.872], [-6.377, -3.682, -2.917], [-1.594, 4.602, -2.917], [-4.783, -0.92, -2.917], [-6.377, 1.841, -2.917], [-1.594, -0.92, -2.917], [-3.188, 1.841, -2.917], [-4.783, 4.602, -2.917], [-4.783, -2.761, -2.277], [-6.377, 0.0, -2.277], [-3.188, 0.0, -2.277], [-4.783, 2.761, -2.277], [0.0, 0.0, -2.277], [-1.594, 2.761, -2.277], [-3.188, 5.522, -2.277], [-4.783, -2.761, -0.32], [-6.377, 0.0, -0.32], [-3.188, 0.0, -0.32], [-4.783, 2.761, -0.32], [0.0, 0.0, -0.32], [-1.594, 2.761, -0.32], [-3.188, 5.522, -0.32], [-6.377, -3.682, 0.32], [-1.594, 4.602, 0.32], [-4.783, -0.92, 0.32], [-6.377, 1.841, 0.32], [-1.594, -0.92, 0.32], [-3.188, 1.841, 0.32], [-4.783, 4.602, 0.32], [-6.377, -3.682, 2.277], [-1.594, 4.602, 2.277], [-4.783, -0.92, 2.277], [-6.377, 1.841, 2.277], [-1.594, -0.92, 2.277], [-3.188, 1.841, 2.277], [-4.783, 4.602, 2.277], [-4.783, -2.761, 2.917], [-6.377, 0.0, 2.917], [-3.188, 0.0, 2.917], [-4.783, 2.761, 2.917], [0.0, 0.0, 2.917], [-1.594, 2.761, 2.917], [-3.188, 5.522, 2.917], [-4.762, -2.802, 4.88], [-6.346, -0.021, 4.886], [-3.192, -0.031, 4.868], [-4.76, 2.734, 4.849], [0.002, -0.058, 4.879], [-1.549, 2.745, 4.871], [-3.145, 5.497, 4.881], [-6.355, -3.753, 5.507], [-1.546, 4.579, 5.531], [-4.779, -0.968, 5.526], [-6.347, 1.826, 5.524], [-1.592, -0.959, 5.569], [-3.158, 1.834, 5.475], [-4.739, 4.561, 5.477], [-4.618, 2.654, 8.236], [-1.289, 8.294, 8.472], [-6.308, -3.823, 7.45], [-6.262, 1.827, 7.451], [-2.853, -0.182, 7.746], [-4.678, 4.516, 7.404], [-3.04, 1.756, 7.398], [-4.704, -1.022, 7.542], [-2.748, -0.218, 9.602], [-1.474, 4.576, 7.523], [-4.704, -2.944, 8.031], [-6.264, 0.052, 8.154], [-1.464, 2.667, 8.119], [-3.131, 5.369, 8.137], [-4.519, -1.111, 10.155], [-4.749, -3.148, 9.984], [-1.396, 2.632, 10.061], [-3.09, 1.594, 10.487], [-6.121, 0.215, 10.183], [-3.167, 5.337, 10.038], [-1.677, -1.144, 11.014], [-1.397, 4.568, 10.76], [-3.689, -0.617, 12.053], [-7.063, 1.959, 10.714], [-4.705, 4.129, 10.701], [-6.266, -3.752, 11.206], [-4.222, 2.484, 12.004], [-5.39, 0.694, 12.345], [-2.197, 5.379, 13.204], [-2.416, 0.344, 13.214], [-6.822, -1.754, 13.162], [-5.819, 3.283, 13.029], [-3.275, 2.954, 13.768], [-4.156, -1.996, 13.499], [-1.581, 7.747, 13.945], [-0.849, 1.89, 14.598], [-3.62, 5.922, 14.987], [-5.316, 1.343, 14.96], [-5.831, 3.846, 15.725], [-0.855, 4.747, 15.606], [-2.633, 0.187, 15.869], [-3.213, 2.871, 16.609], [-4.542, -1.706, 16.481], [-1.439, 7.293, 16.576], [-0.457, 1.952, 17.389], [-3.68, 5.61, 17.495], [-5.207, 1.064, 17.525], [-5.742, 3.808, 18.512], [-0.982, 4.786, 18.229], [-2.62, 0.199, 18.655], [-2.89, 3.084, 19.354], [-4.951, -1.687, 19.297], [-1.476, 7.34, 19.298]]}}], "notes_on_the_results": {"notes": ["in cell 1 one or more of the contact's atoms have at least four N neighbours, as in their nitride, which the mixed layer's thickness can miss; the barrier is that of this reacted interface", "in cell 1 the two interfaces together hold much more N than the semiconductor's formula gives, as the search could add and remove atoms; a real contact with less N to draw on could have another barrier", "in its cell the two crystals have mixed, so the interface isn't abrupt: the barrier there is that of the mixed layer found, and not of the contact's own crystal and face, and the interface energy includes the heat of that reaction, as far as this thin cell and short search let it go", "the search could add or remove atoms at the chemical potentials given, as if from a reservoir, and the interface energy includes what that gained; had the two crystals been their only source, with pure elements left over, the same cells would give −0.27 J/m², or less if those elements reacted in turn"]}, "run_times": ["structure search with the learned potential PET-MAD (162 atoms): 828 s on 16 vCPUs (AMD EPYC).", "structure search with the learned potential PET-MAD (161 atoms): 1,323 s on 16 vCPUs (AMD EPYC).", "r²SCAN relaxation of a contact's cell in our DFT code (161 atoms): 398 s on 16 vCPUs (AMD EPYC).", "r²SCAN single point of a contact's cell in our DFT code (161 atoms): 143 s on 32 vCPUs (Intel Xeon).", "r²SCAN single point of the bulk semiconductor in our DFT code (4 atoms): 3 s on 16 vCPUs (AMD EPYC).", "r²SCAN single points of the bulk references in our DFT code, 4 runs (1 to 4 atoms): 4 to 6 s each on 8 vCPUs (AMD EPYC, Intel Xeon).", "r²SCAN single points of the bulk references in our DFT code, 2 runs (2 to 4 atoms): 5 to 7 s each on 16 vCPUs (AMD EPYC)."]}